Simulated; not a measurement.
{"formula": "MgCr2Al10", "space_group": "Cmcm", "property": "electric field gradients and quadrupole couplings", "method": {"name": "r²SCAN", "program": "dft", "known_error": "In our tests on 74 crystals, none a known magnet or with a U, 83 quadrupole couplings lay typically 10% from the measured ones, but small ones can be far off, and in four salts with nearly degenerate d orbitals Fe's Mössbauer splittings were mostly 1.6 to 3 times too large."}, "notes": ["The gradients are for atoms at rest. Vzz is the tensor's principal value of largest size. A coupling is the size of eQVzz/h, for the isotope's tabulated quadrupole moment Q (Stone, IAEA, INDC(NDS)-0833, 2021). A site's number counts its element's sites in the structure's order.", "The gradients are those of the magnetic state, whose order, uneven filling of the orbitals or slight distortion can give a site a gradient or an asymmetry that the structure's symmetry forbids. Where it makes a site's atoms differ, the largest is given. An NQR line leaves out the hyperfine field of that order, which would split it.", "The remaining notes are on the crystal's structure and ground state.", "r²SCAN puts the magnetic metals Cr, Fe and Co too low in energy beside many of their compounds, so one that has been made can seem unstable, most of all where that element is among its competing phases.", "r²SCAN can give a metal moments that are too large, or that the real one lacks, and can choose the wrong order."], "caution": "Some of these results are doubtful; see the notes after them.", "structure": {"cell": {"a": 9.026, "b": 10.418, "c": 9.022}, "sites": [["Mg", "4c", 0, 0.1376, 0.25], ["Cr", "8d", 0.25, 0.25, 0], ["Al", "8e", 0.2318, 0, 0], ["Al", "8f", 0, 0.1458, 0.5982], ["Al", "8f", 0, 0.3745, 0.0372], ["Al", "8g", 0.152, 0.6296, 0.25], ["Al", "8g", 0.2216, 0.3651, 0.25]], "relaxed_in": "r²SCAN", "starting_structure": "a calculated one from the Alexandria database"}, "values": {"sites": {"Mg": {"Vzz_1e21_V_per_m2": 0.06, "asymmetry": 0.47, "isotope": "25Mg", "quadrupole_coupling_size_MHz": 0.268, "highest_NQR_line_MHz": 0.077}, "Cr": {"Vzz_1e21_V_per_m2": 1.91, "asymmetry": 0.16, "isotope": "53Cr", "quadrupole_coupling_size_MHz": 6.94, "highest_NQR_line_MHz": 3.49}, "Al1": {"Vzz_1e21_V_per_m2": -3.25, "asymmetry": 0.01, "Vzz_axis": "along b (towards a neighbouring Cr)", "isotope": "27Al", "quadrupole_coupling_size_MHz": 11.5, "highest_NQR_line_MHz": 3.45}, "Al2": {"Vzz_1e21_V_per_m2": 2.15, "asymmetry": 0.67, "Vzz_axis": "at 81° to its shortest bond (to Cr)", "isotope": "27Al", "quadrupole_coupling_size_MHz": 7.62, "highest_NQR_line_MHz": 2.13}, "Al3": {"Vzz_1e21_V_per_m2": 2.96, "asymmetry": 0.36, "Vzz_axis": "at 79° to its shortest bond (to Cr)", "isotope": "27Al", "quadrupole_coupling_size_MHz": 10.5, "highest_NQR_line_MHz": 3.07}, "Al4": {"Vzz_1e21_V_per_m2": -0.75, "asymmetry": 1.0, "isotope": "27Al", "quadrupole_coupling_size_MHz": 2.65, "highest_NQR_line_MHz": 0.701}, "Al5": {"Vzz_1e21_V_per_m2": 2.99, "asymmetry": 0.74, "Vzz_axis": "at 88° to its shortest bond (to Cr)", "isotope": "27Al", "quadrupole_coupling_size_MHz": 10.6, "highest_NQR_line_MHz": 2.92}}}, "ground_state": {"method": "r²SCAN", "program": "dft", "energy_above_hull_meV_per_atom": 78, "magnetic_order": "ferromagnetic"}, "notes_on_the_results": {"notes": ["By Löwdin's projections, Al1's p orbital along the axis of Vzz holds 0.85 electrons, and the two across it 0.70 each on average; Al3's p orbital along the axis of Vzz holds 0.64 electrons, and the two across it 0.79 each on average; Al5's p orbital along the axis of Vzz holds 0.68 electrons, and the two across it 0.80 each on average. These counts move charge from anions to cations, so they compare only between sites with like neighbours, and to about 0.03 electron. In our tests an imbalance of under 0.2 electron followed the gradient poorly.", "At Mg and Cr, a coarser mesh of k-points may change the gradient by up to a quarter, or by 0.04 × 10²¹ V/m² where it is small.", "Where the asymmetry is near 1, Vzz's sign and axis say little."]}, "run_times": {"this_property": ["r²SCAN single point with electric field gradients, 2 runs (26 atoms, spin-polarised): 37 s (128 k-points) and 50 s (256 k-points) on 16 vCPUs (Intel Xeon).", "r²SCAN single point (26 atoms, 240 k-points, spin-polarised): 80 s on 16 vCPUs (Intel Xeon).", "Together these used 45 vCPU-minutes."]}}